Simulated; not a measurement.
{"formula": "AmGeO", "space_group": "R-3m", "property": "band gap", "method": {"name": "HSE06, without phonons or spin–orbit coupling", "program": "our DFT code", "known_error": "We have no test on such magnets, and in our tests on four magnetic dioxides of actinides HSE06 missed the measured gap by 0.3 eV on average."}, "notes": ["With americium this gap may depend on the code: in our one test, of its diiodide, VASP's was 0.4 eV narrower than our DFT code's.", "Spin–orbit coupling, which is left out, splits the 5f bands of americium, and may change this gap markedly.", "HSE06 with spin–orbit coupling isn't set up here for magnets.", "Coordinates of k are in the reciprocal axes of the conventional cell.", "The remaining notes are on the crystal's structure and ground state.", "Nearly all the compounds of Am from which the hull is built are copies of like elements' compounds, so a missing competing phase is likelier than usual.", "A partly filled 5f shell has several states in r²SCAN, and a calculation can end in one that is up to 0.1 eV per atom above the lowest, with another gap and another ranking of the magnetic orders. In our tests against measurement, r²SCAN bound trivalent americium too weakly, by about 0.8 eV for each Am atom, and tetravalent by 0.4. So it can make americium divalent where it really isn't.", "The ground state's moments on americium are the spins alone, without the orbital moments that spin–orbit coupling brings. In trivalent americium, the usual kind, the orbital moment cancels the spin, so americium may really have no moment.", "r²SCAN puts the filled 5f levels of americium too high and the empty ones too low, so the real gap may be much wider than r²SCAN's.", "The ground state's two gaps alone don't show whether spin–orbit coupling has inverted the bands.", "r²SCAN can choose the wrong magnetic order, or give one to a crystal that really has none."], "values": {"band_gap_eV": 1.14, "gap_type": "indirect", "valence_top_at": "zone-boundary point k = (0, 0, 1.5)", "conduction_bottom_at": "zone-boundary point k = (0.5, 0, 0.5)", "least_direct_gap_eV": 1.52, "least_direct_gap_at": "Γ", "band_gap_with_spin_orbit_eV": null}, "structure": {"cell": {"a": 3.932, "c": 25.279}, "sites": [["Am", "6c", 0, 0, 0.1086], ["Ge", "6c", 0, 0, 0.3522], ["O", "6c", 0, 0, 0.2017]], "relaxed_in": "r²SCAN", "starting_structure": "a guess, made by putting other elements into another crystal's structure, with its cell estimated from like compounds, by learned potentials and a fit to DFT's volumes"}, "ground_state": {"method": "r²SCAN", "program": "our DFT code", "energy_above_hull_meV_per_atom": 0, "band_gap_eV": 0.24, "band_gap_with_spin_orbit_eV": 0.11, "magnetic_order": "antiferromagnetic"}, "run_times": {"this_property": ["Our DFT code, HSE06 single point with band energies, 2 runs (6 atoms, 64 k-points, bands at 3 k-points, spin-polarised): 66 to 88 s each on 16 vCPUs (Intel Xeon).", "Our DFT code, PBEsol+U single point, 2 runs (6 atoms, 25 k-points, spin-polarised): 8 to 9 s each on 4 vCPUs (Intel Xeon).", "Our DFT code, PBEsol+U search for the lowest filling of the orbitals (6 atoms, 25 k-points, spin-polarised, light settings): 14 s on 4 vCPUs (Intel Xeon).", "Together these used 43 vCPU-minutes."]}}